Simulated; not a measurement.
{"formula": "BaAgScS3", "space_group": "Pnma", "property": "point defect", "of": {"defect": "S vacancy", "site": ["S", "4c", 0.1073, 0.25, 0.8612]}, "method": {"name": "HSE06 supercell at one k-point, with the atoms held where r²SCAN left them after a search in PBEsol, and corrected for its size", "program": "VASP 6.6.1, with our DFT code for the band gap and the permittivities, and pydefect 0.10.1 for the correction", "known_error": "Seven anion vacancies' levels were 0.5 eV from measured ones on average."}, "notes": ["The remaining notes are on the crystal's structure and ground state.", "r²SCAN puts Cu's and Ag's filled d levels too high, so such a compound's gap is typically 0.6 to 1.1 eV too narrow, and can close."], "caution": "Some of these results are doubtful; see the notes after them.", "structure": {"cell": {"a": 13.721, "b": 4.006, "c": 10.132}, "sites": [["Ag", "4c", 0.0047, 0.25, 0.0959], ["Ba", "4c", 0.2651, 0.25, 0.5464], ["Sc", "4c", 0.4837, 0.25, 0.838], ["S", "4c", 0.1073, 0.25, 0.8612], ["S", "4c", 0.136, 0.25, 0.2666], ["S", "4c", 0.4097, 0.25, 0.0684]], "relaxed_in": "r²SCAN", "starting_structure": "a calculated one from the Open Quantum Materials Database"}, "values": {"host_band_gap_eV": 1.88, "stable_charges": [2, 0], "further_charges_may_be_stable": true, "transition_levels": [{"charges": "+2/0", "above_valence_band_eV": 0.53, "below_conduction_band_eV": 1.35}]}, "ground_state": {"method": "r²SCAN", "program": "our DFT code", "energy_above_hull_meV_per_atom": 22, "magnetic_order": "none"}, "notes_on_the_results": {"notes": ["Charges from +2 to 0 were calculated, in a supercell of 72 atoms whose images lie 10.1 Å apart. There, at one mean-value k-point, away from Γ, VASP relaxed eight defect structures with PBEsol, and then, with r²SCAN, the best at each charge that the defect held. A relaxation stops, often at its first step in the second functional, once it is predicted to gain under 4 meV more in the first or 8 meV in the second, and that gain is counted. One that runs out of steps may have up to 50 meV left. The size correction (after Kumagai and Oba) uses a static permittivity of 13 to 20 by axis. Of three sites it is on the one that is lowest at a charge of +2, by 0.22 and 0.46 eV in PBEsol. Its other charges were started only there, and on another site its levels may differ.", "VASP then ran HSE06 on three of the defect's structures and on the perfect cell, with the atoms held. Those are the states that were stable in r²SCAN or might become so, and the hybrid hasn't tested any other charge. The valence-band top is the perfect cell's highest level, moved by r²SCAN's step from its k-point to the true top, and the gap of 1.9 eV is HSE06's by our DFT code.", "As the Fermi level rises through the gap, the defect's charge goes from +2 to 0. (+2/0) lies 0.53 eV above the valence-band top and 1.35 eV below the conduction-band bottom. It takes more than one electron at once, but there the charge +1 lies 0.07 eV higher, so near that a negative U isn't shown. No negative state was found to be stable in the gap.", "Counting from the valence-band top, the study from r²SCAN's energies, in the same gap, has (+2/0) at 0.45 eV.", "At a charge of +2, its 3 nearest Ag (at first 2.56 to 2.76 Å away) move about 0.2 Å outwards, and its nearest Sc (at first 2.64 Å away) moves about 0.35 Å outwards. At a charge of 0, its 3 nearest Ag (at first 2.56 to 2.76 Å away) move by up to 0.8 Å inwards, and its nearest Sc (at first 2.64 Å away) moves about 0.25 Å outwards.", "No run was made at a negative charge, since the search stops where PBEsol shows no level of the defect's own for more electrons, so such a state isn't ruled out."]}, "run_times": {"this_property": ["Our DFT code, r²SCAN single point (24 atoms, 20 k-points): 15 s on 4 vCPUs (Intel Xeon).", "Our DFT code, HSE06 single point (24 atoms, 32 k-points): 2.3 min on 32 vCPUs (Intel Xeon).", "Our DFT code, r²SCAN single point with band energies (24 atoms, 63 k-points, bands at 4 k-points): 12 s on 16 vCPUs (Intel Xeon).", "Our DFT code, r²SCAN DFPT Γ-point phonons, permittivity and Born charges with their ground state (24 atoms, 48 k-points, further k-points of its own for the field's response): 4.8 min on 16 vCPUs (Intel Xeon).", "pydefect, finite-size charge corrections, 10 runs: 3 s each on 4 vCPUs (AMD EPYC), summing to 30 s.", "Its runs, timed or not, include those on the perfect crystal, and the semilocal search for the defect's structures."]}}